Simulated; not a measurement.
{"formula": "Sr2YPt4Ge3", "space_group": "P-4m2", "property": "electric field gradients and quadrupole couplings", "method": {"name": "r²SCAN", "program": "dft", "known_error": "These runs use's own PAW data, which differ from the ground state's."}, "notes": ["The gradients are for atoms at rest. Vzz is the tensor's principal value of largest size. A coupling is the size of eQVzz/h, for the isotope's tabulated quadrupole moment Q (Stone, IAEA, INDC(NDS)-0833, 2021). A site's number counts its element's sites in the structure's order.", "Spin–orbit coupling is left out, which can move the gradients at and beside Pt. In our tests it moved some heavy elements' by next to nothing, and Bi's in Bi₂Se₃ by over half."], "caution": "Some of these results are doubtful; see the notes after them.", "structure": {"cell": {"a": 4.384, "c": 10.962}, "sites": [["Sr", "2g", 0, 0.5, 0.2693], ["Y", "1a", 0, 0, 0], ["Pt", "1c", 0.5, 0.5, 0.5], ["Pt", "1d", 0, 0, 0.5], ["Pt", "2g", 0, 0.5, 0.843], ["Ge", "1b", 0.5, 0.5, 0], ["Ge", "2g", 0, 0.5, 0.6177]], "relaxed_in": "r²SCAN", "starting_structure": "a calculated one from the Alexandria database"}, "values": {"sites": {"Sr": {"Vzz_1e21_V_per_m2": 3.16, "asymmetry": 0.04, "isotope": "87Sr", "quadrupole_coupling_size_MHz": 23.3, "highest_NQR_line_MHz": 3.89}, "Y": {"Vzz_1e21_V_per_m2": 6.32, "asymmetry": 0.0}, "Pt1": {"Vzz_1e21_V_per_m2": 12.9, "asymmetry": 0.0, "Vzz_axis": "along c"}, "Pt2": {"Vzz_1e21_V_per_m2": 5.48, "asymmetry": 0.0, "Vzz_axis": "along c"}, "Pt3": {"Vzz_1e21_V_per_m2": 38.6, "asymmetry": 0.06, "Vzz_axis": "at right angles to c"}, "Ge1": {"Vzz_1e21_V_per_m2": 6.55, "asymmetry": 0.0, "isotope": "73Ge", "quadrupole_coupling_size_MHz": 31.0, "highest_NQR_line_MHz": 5.17}, "Ge2": {"Vzz_1e21_V_per_m2": -3.48, "asymmetry": 0.01, "isotope": "73Ge", "quadrupole_coupling_size_MHz": 16.5, "highest_NQR_line_MHz": 2.75}}}, "ground_state": {"method": "r²SCAN", "program": "dft", "energy_above_hull_meV_per_atom": 109, "magnetic_order": "none"}, "notes_on_the_results": {"notes": ["By Löwdin's projections in the DFT code, Pt1's d orbitals hold 9.03 electrons, and dxy + dx²−y² − (dxz + dyz)/2 − dz² is −0.07, with z along the axis of Vzz; Pt2's d orbitals hold 9.02 electrons, and dxy + dx²−y² − (dxz + dyz)/2 − dz² is −0.03, with z along the axis of Vzz; Pt3's d orbitals hold 9.04 electrons, and dxy + dx²−y² − (dxz + dyz)/2 − dz² is −0.01, with z along the axis of Vzz. These counts move charge from anions to cations, so they compare only between sites with like neighbours, and to about 0.03 electron. A positive imbalance makes Vzz more positive, but uneven p orbitals, which aren't counted, often outweigh it.", "The gradient at Pt1, Pt2 and Pt3 is what is left of large parts that cancel.", "At Sr, Y, Ge1 and Ge2, a coarser mesh of k-points may change the gradient by up to a quarter, or by 0.04 × 10²¹ V/m² where it is small.", "We haven't compared a gradient at Pt1, Pt2 and Pt3 with measurement, so the known error doesn't cover it."]}, "run_times": {"this_property": ["r²SCAN single point with electric field gradients (10 atoms, 1,960 k-points): 2.6 min on 4 vCPUs (Intel Xeon).", "r²SCAN single point with electric field gradients on a coarser k-mesh as a check (10 atoms, 864 k-points): 66 s on 4 vCPUs (Intel Xeon).", "r²SCAN single point (10 atoms, 384 k-points): 28 s on 4 vCPUs (AMD EPYC).", "Together these used 17 vCPU-minutes."]}}